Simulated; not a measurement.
{"formula": "Mg2TcGa3", "space_group": "R-3m", "property": "orbital make-up of the electronic states", "method": {"name": "r²SCAN, with Löwdin's projections of the states", "program": "our DFT code", "known_error": "In our tests on 61 crystals, our DFT code and VASP agreed within 0.05 eV on a centre and 1 point on a share nine times in ten, but another choice of orbitals often changes a share by 10 to 60% of itself, and typically moves a centre by 0.1 eV, or by 0.3 for an early metal's d and 0.7 for a metal's p."}, "notes": ["Our DFT code projects the states on free atoms' orbitals, made orthogonal by Löwdin's method, and our own script averages over energy, so counts and shares are approximate.", "A shell's centre is the mean energy of the middle 80% of its filled states, over all its element's atoms, and its marks are the means around their 10% and 90% points. Its count includes its share of the bonds, so a formally empty shell has one too.", "Energies are from the Fermi level, and states are counted down to −12 eV, or −17 for Ga 4s and Ga 4p. A shell may have gaps between its marks, so its centre is a mean and needn't be a level. Weight in a distant band can pull a mark far out, and the centre too.", "Densities of states are of both spins, and are converged to about 5%, except beside narrow peaks and in dips. Those at the Fermi level are averaged over about 0.1 eV, so beside a steep edge they take in its tail.", "The rest of the states lies in shells that aren't named, such as most elements' outer s, or in no orbital, as between the atoms. Most metals' empty p shells aren't projected on, so their neighbours' counts and shares take in part of that weight."], "caution": "The crystal's structure or ground state is in some doubt; see the notes after the results.", "values": {"filled_shells": {"Tc 4d": {"electrons_per_atom": 6.5, "centre_eV": -2.19, "lower_mark_eV": -4.4, "upper_mark_eV": -0.8}, "Ga 4s": {"electrons_per_atom": 1.2, "centre_eV": -6.97, "lower_mark_eV": -10.3, "upper_mark_eV": -2.4}, "Ga 4p": {"electrons_per_atom": 2.6, "centre_eV": -3.9, "lower_mark_eV": -8.4, "upper_mark_eV": -1.1}}, "states_at_the_fermi_level_per_eV_per_atom": 0.33, "mean_states_per_eV_per_atom_in_ranges_from_the_fermi_level": {"−1.5 to 0 eV": 0.36, "−0.3 to 0 eV": 0.32, "0 to 0.3 eV": 0.3, "0 to 1.5 eV": 0.38}, "shares_at_the_fermi_level_percent": {"Tc 4d": 49, "Ga 4p": 32, "Ga 4s": 4, "the rest": 15}, "states_at_the_fermi_level_per_eV_per_atom_of_its_element": {"Tc 4d": 0.97, "Ga 4s": 0.026, "Ga 4p": 0.21}}, "structure": {"cell": {"a": 5.296, "c": 12.406}, "sites": [["Mg", "6c", 0, 0, 0.3678], ["Tc", "3a", 0, 0, 0], ["Ga", "9d", 0.5, 0, 0.5]], "relaxed_in": "r²SCAN", "starting_structure": "a calculated one from the Alexandria database"}, "ground_state": {"method": "r²SCAN", "program": "our DFT code", "energy_above_hull_meV_per_atom": 19, "magnetic_order": "ferromagnetic", "kind_of_order_is_decided_in_this_method": false}, "notes_on_the_results": {"notes": ["Within 1.5 eV of the Fermi level the density of states, per eV and atom and averaged over about 0.1 eV, is highest (0.90) at the lower end of that range. Within 1.5 eV of the Fermi level it is lowest (0.19) at −0.70 eV.", "The remaining notes are on the crystal's structure and ground state.", "The crystal lies 19 meV per atom above another structure of this formula, one built by analogy with a form of Mg₂MnGa₃, in space group Cmcm.", "The magnetic order is undecided, since the lowest states are too close to rank with confidence. DFT often gives a metal weak moments that the real one lacks, so this one's may not be real."]}, "run_times": {"this_property": ["Our DFT code, r²SCAN single point with density of states (6 atoms, 8×8×8 k-mesh, 15×15×15 k-mesh for the density of states, spin-polarised): 34 s on 16 vCPUs (Intel Xeon)."]}}